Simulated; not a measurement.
{"formula": "Sc3Co2Ga4", "space_group": "C2/m", "property": "magnetic ground state among collinear orders", "method": {"name": "r²SCAN", "program": "dft", "known_error": "On metals of V to Ni other than oxides and halides in our tests, it told rightly whether a magnet has a net moment or is an antiferromagnet in 82 of 96, made strong magnets' net moments 14% too large on average, and gave moments to 13 of 22 that have no magnetic order. Its competing phases and elements may have used any of our builds. Put on one zero, their energies agreed within 0.13 meV per atom in nine of ten, but about one magnetic run in fifty ended in another state."}, "notes": ["The moments are spins alone, and a site's is that within a sphere whose radius is about 0.4 of its atom's shortest bond.", "A label such as Sc2 counts that element's sites, in the structure's order.", "r²SCAN puts the magnetic metals Cr, Fe and Co too low in energy beside many of their compounds, so one that has been made can seem unstable, most of all where that element is among its competing phases.", "Plain r²SCAN's moments in the antiferromagnetic metals that we tested were about right where the measured ones are large, but 1 to 2 μB too high where those are about 2 μB or less. Plain r²SCAN also gives moments, small or large, to many metals that have no magnetic order."], "caution": "Some of these results are doubtful; see the notes after them.", "structure": {"cell": {"a": 10.009, "b": 4.122, "c": 7.845, "beta": 109.78}, "sites": [["Sc", "2a", 0, 0, 0], ["Sc", "4i", 0.3629, 0, 0.3174], ["Co", "4i", 0.3217, 0, 0.6473], ["Ga", "4i", 0.0881, 0, 0.4048], ["Ga", "4i", 0.2814, 0, 0.9269]], "relaxed_in": "r²SCAN", "starting_structure": "a calculated one from the Alexandria database"}, "values": {"magnetic_order": "antiferromagnetic", "kind_of_order_is_decided_in_this_method": true, "net_moment_μB_per_formula_unit": 0.0, "site_moments_μB": {"Sc2": [0.05, -0.05], "Co": [1.33, -1.33]}, "list_of_orders": [{"order": "the ground state's order (spins opposed in half of the Co–Co pairs at 3.07 Å, none at 4.86 Å and none at 5.45 Å)", "energy_meV_per_magnetic_atom": -22}, {"order": "spins opposed in half of the Co–Co pairs at 3.07 Å, none at 4.86 Å and all at 5.45 Å", "energy_meV_per_magnetic_atom": -19.0}, {"order": "spins opposed in half of the Co–Co pairs at 3.07 Å, all at 4.86 Å and none at 5.45 Å", "energy_meV_per_magnetic_atom": -17.2}, {"order": "spins opposed in all of the Co–Co pairs at 3.07 Å, all at 4.86 Å and all at 5.45 Å", "energy_meV_per_magnetic_atom": -4.4}, {"order": "parallel spins", "energy_meV_per_magnetic_atom": 0}]}, "ground_state": {"method": "r²SCAN", "program": "dft", "energy_above_hull_meV_per_atom": 59}, "notes_on_the_results": {"notes": ["By their coarse meshes of k-points, the list's energies can be several meV off.", "Spins are opposed in half of the Co–Co pairs at 3.07 Å and in all at 4.12 Å. The spins form (110) layers 1.4 to 2.4 Å apart, two up and two down.", "This is the lowest state found from 13 collinear starts. The list's distances and energies, per Co, are from rougher runs with fewer k-points, on the structure relaxed from parallel spins. With the two compared states relaxed and with the full k-points, this state lies 27 meV per Co below parallel spins. The list leaves out further states, from −4.2 up.", "In its magnetic order, a distortion shifts atoms by up to 0.03 Å, which is averaged out in the structure that is given."]}}